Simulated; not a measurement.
{"formula": "K2PuO2Cl4", "space_group": "C2/m", "property": "magnetic ground state among collinear orders", "method": {"name": "r²SCAN+rVV10", "program": "dft", "known_error": "On compounds of Ce, Yb and the actinides in our tests, it told rightly whether a magnet has a net moment or is an antiferromagnet in 29 of 41, and gave moments to 30 of 43 that have no magnetic order."}, "notes": ["The moments are spins alone, and a site's is that within a sphere whose radius is about 0.4 of its atom's shortest bond.", "The values with spin–orbit coupling rest on a further run, with no atom moved and the spins started along c. All the others leave it out. A small change in an actinide's spin doesn't show that the coupling matters little.", "A partly filled 5f shell has several states in r²SCAN, and a calculation can end in one that is up to 0.1 eV per atom above the lowest, with another gap and another ranking of the magnetic orders.", "The moments on plutonium are the spins alone, without the orbital moment, which opposes the spin and is usually as large or larger. The real moments on plutonium, and their order, may be quite different, or they may vanish.", "r²SCAN puts the filled 5f levels of plutonium too high and the empty ones too low, so the real gap may be much wider than r²SCAN's, as it was by 1.5 to 2 eV in our tests of three dioxides."], "caution": "Some of these results are doubtful; see the notes after them.", "values": {"magnetic_order": "ferromagnetic", "kind_of_order_is_decided_in_this_method": false, "net_moment_μB_per_formula_unit": 2.0, "magnetisation_T": 0.11, "site_moments_μB": {"Pu": 1.62, "O": -0.1}, "with_spin_orbit": {"sizes_of_spin_moments_μB": {"Pu": 1.49}, "net_spin_moment_μB_per_formula_unit": 1.87}, "without_it_on_the_same_k_points": {"sizes_of_spin_moments_μB": {"Pu": 1.62}, "net_spin_moment_μB_per_formula_unit": 2.0}}, "structure": {"cell": {"a": 11.076, "b": 7.435, "c": 5.277, "beta": 85.48}, "sites": [["K", "4i", 0.3437, 0, 0.2852], ["Pu", "2a", 0, 0, 0], ["O", "4i", 0.1183, 0, 0.7633], ["Cl", "8j", 0.115, 0.2621, 0.2282]], "relaxed_in": "r²SCAN+rVV10", "starting_structure": "a calculated one, made by putting other elements into a structure from the Materials Project or the Crystallography Open Database and relaxing it with the learned potential PET-OMat"}, "ground_state": {"method": "r²SCAN+rVV10", "program": "dft", "energy_above_hull_meV_per_atom": 0}, "notes_on_the_results": {"notes": ["By their coarse meshes of k-points, the list's energies can be several meV off.", "The magnetic order is undecided, since the lowest states are too close to rank with confidence. One of them has opposed spins and no net moment, and the values are for another.", "This is the lowest state found from 12 collinear starts. The list's distances and energies, per Pu, are from rougher runs with fewer k-points, on the structure relaxed from parallel spins. With the full k-points, and relaxed only where that promised a gain, the best other state (spins opposed in half of the pairs at 5.28 Å and none at 6.67 Å) lies 0.1 meV per Pu higher. The gap depends on the order: in r²SCAN+rVV10 and on the same k-points, another state, with opposed spins and no net moment, has a gap that is 0.06 eV wider. The list leaves out further states, from +13.9 up."]}}